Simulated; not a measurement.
{"material": "amorphous SiO₂/largely crystalline HfO₂ with an oxide layer of 75% Dy and 25% Gd", "family": "dipole layers between amorphous silica and largely crystalline hafnia", "design": {"dopant": "Gd", "codopant": "Dy", "share": 75}, "added_cations_1e14_per_cm2": {"Dy": 5.44, "Gd": 1.81}, "method": "Learned potentials made this structure. NEP89 quenched the two films, and PET-MAD relaxed them, and then, with every mass set to 25 u, melted the middle of the stack at 5000 K, held it at 3200 K for 4.5 ps, cooled it to 1400 K in 9 ps and then to 100 K, and relaxed it. r²SCAN in VASP at 420 eV (PAW, Γ point, dipole correction) then relaxed it for up to 12 steps, towards 0.12 eV/Å. Atoms tagged 0 stayed where the potentials put them, and those tagged 2 moved as one body. A threshold shift is the vacuum step of a blank, which is the same stack with a layer of HfO₂, less this stack's. The learned potential is poor for open 4f shells, so it melted Y in place of Dy, and only the DFT relaxation tells the two apart. There Dy is trivalent, with its 4f electrons held in the core, so their levels are left out of the gap. The learned potential is poor for open 4f shells, so it melted Y in place of Gd, and only the DFT relaxation tells the two apart. There Gd is trivalent, with its 4f electrons held in the core, so their levels are left out of the gap. Our DFT code has no PAW file of Eu, Gd or Yb with 4f in the core, so VASP calculated these cells. The undoped ones are our DFT code's.", "check_against_measurements": "This method missed its check: for six elements, differences between mean shifts were 0.32 V off, where 0.25 was allowed and predicting no change gives 0.44. That supports a large change's direction, and not its size. The other quantities are unchecked. Measured with Dy alone, in other stacks: about −0.25 V from a 1 nm cap, of which an unknown share reached the interface (Van Elshocht et al., Journal of Vacuum Science and Technology B 27, 209, 2009). Measured with Gd alone, in other stacks: about −0.35 V from a cap of unknown dose, though +0.11 V without the gate's silicon overlayer (Caraveo-Frescas et al., Applied Physics Letters, 2012).", "limits": "There is no silicon channel, gate metal or fixed charge, and the layer was put at the interface by hand. The potentials have no explicit long-range electrostatics. PET-MAD's energies favour large dipoles more than r²SCAN's do, so it probably exaggerates differences between layers. The slab's free faces can set its gap. The melt's height is fixed by an assumed volume for each oxide, which the added thickness mostly repeats.", "note": "This is one small glass. Its step scatters from glass to glass by 0.6 to 1.2 V, depending on the layer, so only the mean of many is a prediction. A state's shares are of its weight inside VASP's PAW spheres, and another division would give other shares.", "caution": "Some of these results are doubtful; see the notes after them.", "zero_of_the_shifts": "The blank only adds HfO₂ to HfO₂, which should shift nothing, yet its vacuum step lies 0.26 ± 0.05 V from that of the stack with no layer, for an unknown cause. So the zero of these shifts is unsure by about that much, and those from the blank were mostly more negative than the measured ones.", "threshold_shift_of_all_cells_V": {"mean": -0.451, "standard_error": 0.075, "cells": 128, "mean_from_the_stack_with_no_layer": -0.186}, "r2SCAN": {"vacuum_step_hafnia_less_silica_eV": -0.906, "slab_gap_eV": 4.197, "highest_filled_state_shares": {"Si": 0.0, "O": 0.95, "Hf": 0.05, "Dy": 0.0, "Gd": 0.0}, "lowest_empty_state_shares": {"Si": 0.0, "O": 0.2, "Hf": 0.63, "Dy": 0.0, "Gd": 0.17}, "threshold_shift_V": 0.284, "largest_force_left_eV_per_angstrom": 0.108, "dopants": {"Dy": {"effective_coordination_number": 5.28, "oxygen_bond_angstrom": 2.278, "share_of_its_oxygens_on_Si": 0.58, "share_of_its_oxygens_on_Hf": 0.42}, "Gd": {"effective_coordination_number": 5.94, "oxygen_bond_angstrom": 2.317, "share_of_its_oxygens_on_Si": 0.14, "share_of_its_oxygens_on_Hf": 0.86}}, "Si_O_Si_bridges": 42, "oxygens_on_one_Si": 12, "O_O_bonds": 0}, "structure_from_the_learned_potentials": {"cell_angstrom": [10.5, 10.5, 30.0], "elements": "Si O O Si Si O O O O Si O O O Si O Si O Si O O O O Si O Si Si Si Si O O Si O O O Si Si Si Si O O O O Si O O O Si O O O O O O O O Si O O O O O O O O O Si O Si O Si O Si O O O Hf O O Hf O Hf Hf Hf O O Hf Hf O Hf O O O Hf O Hf O O O O O Hf Hf O O Hf O Hf O O O O O O Hf Hf O O Hf O O O O O Hf O Hf O O O Hf O Hf O O O Hf Hf O O Hf O O O O Dy O O O Gd Dy Dy O O Dy O Dy O O Dy O O Gd O O", "tags": "01111010111010101101110001110011001101001000010100111111110111100010000121221121212121122221121111212221221111211112212212112222221221121211212111111111111111111111", "positions_angstrom": [[6.169, 8.598, 8.815], [0.176, 0.239, 12.434], [9.887, 3.234, 10.018], [9.096, 0.491, 12.026], [7.629, 1.582, 14.427], [3.147, 6.063, 7.056], [2.493, 6.8, 11.753], [7.966, 6.501, 6.312], [5.357, 8.156, 10.18], [8.288, 8.08, 12.549], [8.469, 1.647, 12.987], [3.481, 0.656, 8.475], [6.512, 0.413, 14.564], [1.668, 5.991, 7.746], [6.737, 7.582, 12.401], [1.436, 3.488, 6.447], [4.341, 6.001, 15.955], [1.442, 9.708, 12.022], [7.749, 8.847, 9.006], [1.767, 2.933, 14.327], [4.969, 1.115, 10.521], [1.009, 8.589, 10.883], [9.06, 3.06, 6.792], [9.16, 4.525, 7.437], [2.323, 1.757, 8.663], [10.114, 4.322, 11.241], [3.253, 2.204, 14.098], [1.304, 6.978, 10.679], [2.502, 4.258, 5.434], [5.231, 5.897, 5.656], [8.344, 7.476, 9.729], [8.843, 4.536, 12.188], [0.892, 1.212, 9.185], [1.892, 6.64, 9.226], [5.99, 6.955, 11.091], [1.46, 4.327, 13.512], [6.396, 6.218, 6.8], [5.368, 6.763, 14.937], [6.425, 4.864, 7.737], [9.197, 1.808, 7.826], [8.89, 4.92, 16.576], [5.918, 7.503, 7.655], [6.14, 3.351, 7.16], [2.119, 2.193, 7.111], [5.834, 2.175, 8.229], [2.857, 2.536, 10.017], [3.899, 4.96, 6.083], [4.253, 2.774, 15.182], [10.445, 3.09, 5.852], [4.702, 3.563, 6.411], [4.919, 5.854, 11.59], [2.627, 0.186, 11.456], [0.174, 5.83, 10.841], [0.879, 3.748, 12.119], [2.996, 4.929, 13.379], [3.52, 1.542, 11.167], [3.755, 2.346, 12.544], [9.05, 0.795, 10.42], [7.493, 2.953, 6.277], [4.31, 7.208, 13.699], [7.152, 6.406, 10.106], [9.032, 7.82, 11.132], [7.39, 3.12, 14.896], [9.209, 6.753, 8.644], [0.376, 6.528, 6.825], [5.028, 0.92, 8.894], [8.286, 9.701, 12.604], [9.854, 1.72, 9.308], [5.696, 10.062, 8.394], [9.309, 6.097, 7.195], [1.32, 4.409, 7.806], [3.673, 6.158, 12.593], [7.387, 10.201, 22.749], [7.272, 7.468, 19.114], [2.134, 2.466, 24.514], [5.638, 3.837, 23.039], [1.018, 6.372, 16.889], [10.062, 9.291, 15.651], [3.889, 6.421, 24.142], [2.194, 8.824, 20.981], [2.137, 3.836, 23.041], [7.31, 9.306, 19.875], [9.137, 9.087, 23.042], [6.454, 0.854, 20.056], [5.64, 5.275, 24.565], [7.446, 2.627, 20.358], [0.331, 8.176, 20.274], [7.386, 7.675, 22.557], [0.389, 6.422, 24.142], [0.384, 7.674, 22.557], [9.137, 7.717, 24.515], [7.112, 9.975, 17.95], [2.987, 6.364, 17.411], [5.639, 0.026, 24.564], [0.18, 2.688, 20.389], [6.444, 5.608, 14.683], [1.428, 1.392, 19.451], [9.092, 3.706, 21.059], [2.134, 7.716, 24.517], [1.054, 8.84, 18.594], [2.136, 9.086, 23.043], [7.389, 6.422, 24.141], [3.882, 7.674, 22.558], [0.264, 2.51, 16.531], [0.388, 1.173, 24.139], [0.387, 10.2, 22.751], [1.831, 2.511, 17.74], [2.676, 6.156, 19.533], [8.738, 1.056, 15.558], [9.158, 9.194, 20.778], [0.384, 2.424, 22.555], [9.089, 1.776, 19.406], [9.948, 6.581, 19.592], [10.144, 5.502, 17.984], [6.636, 5.684, 19.583], [9.137, 0.025, 24.565], [3.881, 2.424, 22.556], [3.83, 4.453, 19.735], [0.389, 4.951, 22.752], [2.138, 0.024, 24.566], [0.364, 3.814, 18.731], [5.635, 2.467, 24.51], [3.958, 7.897, 18.286], [3.93, 7.87, 20.319], [2.14, 5.274, 24.566], [3.888, 1.173, 24.14], [9.135, 2.467, 24.511], [3.888, 4.95, 22.751], [5.635, 7.716, 24.513], [9.138, 3.838, 23.039], [2.882, 4.283, 17.732], [7.388, 1.173, 24.138], [3.887, 10.2, 22.752], [4.492, 10.36, 16.731], [5.623, 8.89, 20.907], [5.637, 9.088, 23.041], [5.442, 0.829, 18.181], [7.383, 2.426, 22.554], [5.731, 3.76, 20.777], [2.713, 9.555, 17.723], [9.139, 5.276, 24.565], [4.02, 2.336, 18.964], [7.388, 4.953, 22.749], [0.472, 5.388, 14.209], [4.19, 9.546, 14.773], [5.985, 8.183, 15.372], [8.94, 7.396, 13.852], [2.834, 0.668, 14.306], [3.28, 1.228, 20.67], [5.582, 3.999, 16.2], [7.811, 9.486, 15.864], [4.967, 6.149, 20.594], [1.75, 8.941, 13.412], [0.728, 7.662, 14.912], [7.818, 4.176, 18.971], [0.554, 0.759, 15.166], [6.472, 2.336, 17.446], [5.272, 5.101, 18.277], [8.571, 5.074, 14.229], [2.241, 3.511, 20.863], [2.662, 8.315, 16.051], [8.685, 2.709, 17.262], [3.895, 10.188, 19.311], [1.981, 0.707, 16.855]]}, "structure_after_r2SCAN": {"cell_angstrom": [10.5, 10.5, 30.0], "elements": "Si O O Si Si O O O O Si O O O Si O Si O Si O O O O Si O Si Si Si Si O O Si O O O Si Si Si Si O O O O Si O O O Si O O O O O O O O Si O O O O O O O O O Si O Si O Si O Si O O O Hf O O Hf O Hf Hf Hf O O Hf Hf O Hf O O O Hf O Hf O O O O O Hf Hf O O Hf O Hf O O O O O O Hf Hf O O Hf O O O O O Hf O Hf O O O Hf O Hf O O O Hf Hf O O Hf O O O O Dy O O O Gd Dy Dy O O Dy O Dy O O Dy O O Gd O O", "tags": "01111010111010101101110001110011001101001000010100111111110111100010000121221121212121122221121111212221221111211112212212112222221221121211212111111111111111111111", "positions_angstrom": [[6.169, 8.598, 8.815], [0.247, 0.237, 12.415], [9.905, 3.237, 9.991], [9.166, 0.477, 12.019], [7.758, 1.564, 14.409], [3.147, 6.063, 7.056], [2.536, 6.792, 11.745], [7.966, 6.501, 6.312], [5.376, 8.152, 10.189], [8.354, 8.067, 12.54], [8.553, 1.65, 12.955], [3.481, 0.656, 8.475], [6.622, 0.41, 14.541], [1.668, 5.991, 7.746], [6.796, 7.585, 12.383], [1.436, 3.488, 6.447], [4.488, 5.971, 15.892], [1.508, 9.71, 12.007], [7.749, 8.847, 9.006], [1.849, 2.893, 14.265], [5.001, 1.111, 10.514], [1.062, 8.594, 10.874], [9.06, 3.06, 6.792], [9.16, 4.525, 7.437], [2.323, 1.757, 8.663], [10.16, 4.311, 11.22], [3.346, 2.19, 14.076], [1.333, 6.979, 10.686], [2.502, 4.258, 5.434], [5.231, 5.897, 5.656], [8.361, 7.487, 9.726], [8.9, 4.51, 12.172], [0.892, 1.212, 9.185], [1.892, 6.64, 9.226], [6.027, 6.949, 11.088], [1.536, 4.29, 13.463], [6.396, 6.218, 6.8], [5.494, 6.736, 14.858], [6.425, 4.864, 7.737], [9.197, 1.808, 7.826], [9.057, 4.979, 16.527], [5.918, 7.503, 7.655], [6.14, 3.351, 7.16], [2.119, 2.193, 7.111], [5.834, 2.175, 8.229], [2.883, 2.545, 10.002], [3.899, 4.96, 6.083], [4.329, 2.776, 15.172], [10.445, 3.09, 5.852], [4.702, 3.563, 6.411], [4.963, 5.832, 11.552], [2.678, 0.194, 11.427], [0.203, 5.833, 10.848], [0.954, 3.733, 12.058], [3.064, 4.908, 13.345], [3.559, 1.555, 11.155], [3.838, 2.354, 12.522], [9.084, 0.773, 10.416], [7.493, 2.953, 6.277], [4.402, 7.188, 13.649], [7.183, 6.405, 10.1], [9.08, 7.834, 11.107], [7.546, 3.102, 14.91], [9.209, 6.753, 8.644], [0.376, 6.528, 6.825], [5.028, 0.92, 8.894], [8.37, 9.686, 12.621], [9.854, 1.72, 9.308], [5.696, 10.062, 8.394], [9.309, 6.097, 7.195], [1.32, 4.409, 7.806], [3.728, 6.14, 12.563], [7.506, 10.202, 22.632], [7.404, 7.451, 19.056], [2.252, 2.467, 24.398], [5.756, 3.838, 22.922], [1.21, 6.349, 16.807], [10.18, 9.217, 15.614], [4.008, 6.422, 24.025], [2.337, 8.862, 20.88], [2.256, 3.837, 22.925], [7.428, 9.286, 19.807], [9.255, 9.088, 22.925], [6.585, 0.845, 19.963], [5.759, 5.276, 24.448], [7.557, 2.619, 20.268], [0.477, 8.217, 20.168], [7.504, 7.676, 22.441], [0.508, 6.423, 24.025], [0.503, 7.675, 22.44], [9.256, 7.718, 24.398], [7.225, 9.938, 17.887], [3.164, 6.33, 17.354], [5.758, 0.026, 24.448], [0.288, 2.7, 20.292], [6.549, 5.564, 14.587], [1.52, 1.403, 19.366], [9.204, 3.706, 20.954], [2.253, 7.716, 24.4], [1.234, 8.831, 18.493], [2.255, 9.087, 22.926], [7.508, 6.423, 24.024], [4.001, 7.675, 22.442], [0.422, 2.434, 16.448], [0.506, 1.174, 24.023], [0.506, 10.201, 22.634], [1.972, 2.483, 17.67], [2.832, 6.154, 19.471], [8.877, 1.004, 15.503], [9.283, 9.191, 20.668], [0.502, 2.425, 22.438], [9.204, 1.765, 19.346], [10.139, 6.603, 19.507], [10.334, 5.522, 17.913], [6.746, 5.671, 19.489], [9.256, 0.026, 24.448], [3.999, 2.425, 22.439], [3.955, 4.427, 19.674], [0.508, 4.952, 22.635], [2.257, 0.025, 24.449], [0.451, 3.786, 18.611], [5.753, 2.468, 24.394], [4.122, 7.868, 18.208], [4.06, 7.844, 20.233], [2.259, 5.275, 24.45], [4.006, 1.174, 24.023], [9.253, 2.468, 24.394], [4.006, 4.951, 22.635], [5.754, 7.718, 24.396], [9.256, 3.839, 22.922], [2.98, 4.274, 17.691], [7.507, 1.174, 24.021], [4.005, 10.201, 22.635], [4.654, 10.332, 16.635], [5.732, 8.89, 20.812], [5.755, 9.089, 22.924], [5.581, 0.802, 18.107], [7.502, 2.427, 22.438], [5.84, 3.751, 20.683], [2.902, 9.516, 17.602], [9.257, 5.276, 24.448], [4.125, 2.313, 18.876], [7.507, 4.954, 22.632], [0.548, 5.348, 14.162], [4.378, 9.555, 14.688], [6.137, 8.145, 15.293], [9.028, 7.36, 13.814], [2.963, 0.642, 14.268], [3.365, 1.156, 20.586], [5.72, 3.975, 16.149], [7.945, 9.458, 15.832], [5.114, 6.139, 20.518], [1.822, 8.948, 13.392], [0.866, 7.615, 14.873], [7.909, 4.162, 18.898], [0.705, 0.666, 15.144], [6.592, 2.313, 17.392], [5.366, 5.086, 18.201], [8.678, 5.065, 14.201], [2.341, 3.53, 20.76], [2.83, 8.299, 15.954], [8.844, 2.723, 17.206], [4.05, 10.164, 19.184], [2.156, 0.684, 16.806]]}, "notes_on_the_results": {"known_limit": "Where our DFT code holds a lanthanide's 4f shell in the core, it uses pslibrary's PAW files with an added f projector. That projector was set by agreement with VASP, so a repeat in VASP isn't wholly independent. "}, "run_times": ["melt and quench of 2 cells with the learned potential PET-MAD, 64 runs (164 atoms): 3,601 to 6,739 s each on 4 vCPUs (AMD EPYC).", "r²SCAN relaxation in VASP, 128 runs (164 atoms): 1,107 to 6,938 s each on 16 vCPUs (AMD EPYC, Intel Xeon).", "HSE06 single point in VASP, 4 runs (164 atoms): 1,391 to 2,169 s each on 16 vCPUs (AMD EPYC, Intel Xeon)."]}